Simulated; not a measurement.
{"formula": "KNaPo", "space_group": "Pnma", "property": "electric field gradients and quadrupole couplings", "method": {"name": "r²SCAN+rVV10", "program": "dft", "known_error": "In our tests on 74 crystals, 83 quadrupole couplings of various elements lay typically 10% from the measured ones, and within 25% four times in five, though small ones can be far off."}, "notes": ["The gradients are for atoms at rest. Vzz is the tensor's principal value of largest size. A coupling is the size of eQVzz/h, for the isotope's tabulated quadrupole moment Q (Stone, IAEA, INDC(NDS)-0833, 2021).", "Spin–orbit coupling is left out, which can move the gradients at and beside Po. In our tests it moved some heavy elements' by next to nothing, and Bi's in Bi₂Se₃ by over half.", "We haven't compared a gradient at Po with measurement, so the known error doesn't cover it.", "The remaining notes are on the crystal's structure and ground state.", "Nearly all the compounds of Po from which the hull is built are copies of like elements' compounds, so a missing competing phase is likelier than usual.", "Without spin–orbit coupling, the gap in r²SCAN+rVV10 of a compound of Pb, Bi or Po can be far wider than the real one, as it is in PbTe and Bi₂Te₃.", "With spin–orbit coupling a gap in r²SCAN+rVV10 is usually too narrow, so it needn't be nearer the real one than the gap without."], "structure": {"cell": {"a": 8.675, "b": 5.227, "c": 9.408}, "sites": [["K", "4c", 0.0115, 0.25, 0.1895], ["Na", "4c", 0.1475, 0.25, 0.5742], ["Po", "4c", 0.2759, 0.25, 0.8949]], "relaxed_in": "r²SCAN+rVV10", "starting_structure": "a guess, made by putting other elements into another crystal's structure, with its cell estimated from like compounds, by learned potentials and a fit to DFT's volumes"}, "values": {"sites": {"K": {"Vzz_1e21_V_per_m2": 0.8, "asymmetry": 0.02, "isotope": "39K", "quadrupole_coupling_size_MHz": 1.16, "highest_NQR_line_MHz": 0.58}, "Na": {"Vzz_1e21_V_per_m2": 0.163, "asymmetry": 0.08, "Vzz_axis": "along a (towards a neighbouring Po)", "isotope": "23Na", "quadrupole_coupling_size_MHz": 0.409, "highest_NQR_line_MHz": 0.205}, "Po": {"Vzz_1e21_V_per_m2": 7.01, "asymmetry": 0.75}}}, "ground_state": {"method": "r²SCAN+rVV10", "program": "dft", "energy_above_hull_meV_per_atom": 0, "magnetic_order": "none"}, "notes_on_the_results": {"notes": ["Among the atoms of Na, Vzz lies along 2 different directions."]}, "run_times": {"this_property": ["r²SCAN+rVV10 single point with electric field gradients (12 atoms, 90 k-points): 51 s on 4 vCPUs (Intel Xeon)."]}}